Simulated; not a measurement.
{"formula": "HgIn4As4Se", "space_group": "R3m", "property": "point defect", "of": {"defect": "Se vacancy"}, "method": {"name": "HSE06 supercell at one k-point, with the atoms held where r²SCAN+rVV10 left them after a search in PBEsol, and corrected for its size", "program": "VASP 6.6.1, with our DFT code for the band gap and the permittivities, and pydefect 0.10.1 for the correction", "known_error": "Seven anion vacancies' levels were 0.5 eV from measured ones on average; those tests had no host whose gap r²SCAN closes."}, "notes": ["Charges from +2 to 0 were calculated, in a supercell of 70 atoms whose images lie 11.4 Å apart. There, at one mean-value k-point, away from Γ, VASP relaxed eight defect structures with PBEsol, and then, with r²SCAN+rVV10, the best at each charge that the defect held. A relaxation stops, often at its first step in the second functional, once it is predicted to gain under 4 meV more in the first or 8 meV in the second, and that gain is counted. One that runs out of steps may have up to 50 meV left. The size correction (after Kumagai and Oba) uses a static permittivity of 14.5 to 15.3 by axis, from our DFT code's perturbation theory with r²SCAN. That functional gives this crystal next to no gap, so the permittivity is a rough one, from a coarse k-mesh that avoids the points of high symmetry."], "caution": "Some of these results are doubtful; see the notes after them.", "values": {"host_band_gap_eV": 0.3}, "structure": {"cell": {"a": 4.304, "c": 52.931}, "sites": [["Hg", "3a", 0, 0, 0], ["In", "3a", 0, 0, 0.1972], ["In", "3a", 0, 0, 0.3978], ["In", "3a", 0, 0, 0.5965], ["In", "3a", 0, 0, 0.7975], ["As", "3a", 0, 0, 0.0483], ["As", "3a", 0, 0, 0.2471], ["As", "3a", 0, 0, 0.4477], ["As", "3a", 0, 0, 0.8474], ["Se", "3a", 0, 0, 0.6458]], "relaxed_in": "r²SCAN+rVV10", "starting_structure": "a calculated one, made by putting other elements into a structure from the Materials Project or the Crystallography Open Database and relaxing it with the learned potential PET-OMat"}, "ground_state": {"method": "r²SCAN+rVV10", "program": "our DFT code", "energy_above_hull_meV_per_atom": 10, "magnetic_order": "none"}, "notes_on_the_results": {"notes": ["VASP then ran HSE06 on three of the defect's structures and on the perfect cell, with the atoms held. Those are the states that were stable in r²SCAN or might become so, and the hybrid hasn't tested any other charge. The valence-band top is the perfect cell's highest level, moved by r²SCAN's step from its k-point to the true top, and the gap of 0.3 eV is HSE06's by our DFT code. Spin–orbit coupling is left out, and may narrow that gap by up to a few tenths of an eV.", "As the Fermi level rises through the gap, the defect's charge seems to go from +2 to +1, then 0. (+2/+1) isn't settled: at a charge of +1, not every starting structure settled in the search for a distortion that traps its electron. (+1/0) isn't settled: at a charge of +1, not every starting structure settled in the search for a distortion that traps its electron. It isn't known whether the defect can turn negative.", "Counting from the valence-band top, the study from r²SCAN+rVV10's energies, in the same gap, has (+2/0) unsettled at 0.14 eV.", "At a charge of +2, its nearest In (at first 2.60 Å away) moves about 0.5 Å outwards, and its 3 nearest Hg (at first 2.72 Å away) move about 0.5 Å outwards.", "These further numbers aren't settled. By HSE06's own states, at +2, +1 and 0, the metastable (+1/0) lies 0.08 eV above the valence-band top, and (+2/+1) lies 0.47 eV inside the conduction band.", "In r²SCAN+rVV10 the crystal's bands meet or nearly do, so its step to the valence-band top is rough.", "The remaining notes are on the crystal's structure and ground state.", "The ground state's bands, in r²SCAN+rVV10, touch or overlap only slightly, and that functional can close a real gap."]}, "run_times": {"this_property": ["Our DFT code, r²SCAN single point, 2 runs (10 atoms): 14 s (49 k-points) and 35 s (361 k-points) on 4 vCPUs (AMD EPYC).", "Our DFT code, r²SCAN single point with band energies, 2 runs (10 atoms, 196 k-points): 16 s (bands at 88 k-points) and 42 s (bands at 280 k-points) on 16 vCPUs (AMD EPYC).", "Our DFT code, r²SCAN single point with band energies (10 atoms, 196 k-points, bands at 3 k-points): 23 s on 4 vCPUs (AMD EPYC).", "Our DFT code, HSE06 single point (10 atoms, 64 k-points): 71 s on 16 vCPUs (AMD EPYC).", "Our DFT code, HSE06 single point with band energies, 2 runs (10 atoms, 64 k-points, bands at 3 k-points): 86 s to 1.9 min each on 16 vCPUs (AMD EPYC).", "Our DFT code, r²SCAN single point with band energies (10 atoms, 100 k-points, bands at 4 k-points): 10 s on 4 vCPUs (AMD EPYC).", "Our DFT code, r²SCAN DFPT permittivity and Born charges with their ground state (10 atoms, 25 k-points): 10 min on 4 vCPUs (Intel Xeon Platinum 8488C).", "Our DFT code, r²SCAN DFPT Γ-point phonons with their ground state (10 atoms, 25 k-points): 34 min on 4 vCPUs (AMD EPYC).", "pydefect, finite-size charge corrections, 15 runs: 2 to 4 s each on 4 vCPUs (AMD EPYC), summing to 38 s.", "Its runs, timed or not, include those on the perfect crystal, and the semilocal search for the defect's structures."]}}